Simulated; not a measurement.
{"formula": "SrIn2P2", "space_group": "P6_3/mmc", "property": "point defect", "of": {"defect": "O on P's site"}, "method": {"name": "HSE06 supercell at one k-point, with the atoms held where r²SCAN+rVV10 left them after a search in PBEsol, and corrected for its size", "program": "VASP 6.6.1, with our DFT code for the band gap and the permittivities, and pydefect 0.10.1 for the correction", "known_error": "Twenty donors' levels were 0.13 eV from measured ones on average, but the eight deeper than 0.1 eV were 0.3 off and the worst 1.2."}, "notes": ["Charges from +1 to −3 were calculated, in a supercell of 70 atoms whose images lie 10.9 Å apart. There, at one mean-value k-point, away from Γ, VASP relaxed 22 defect structures with PBEsol, and then, with r²SCAN+rVV10, the best at each charge that the defect held. A relaxation stops, often at its first step in the second functional, once it is predicted to gain under 4 meV more in the first or 8 meV in the second, and that gain is counted. One that runs out of steps may have up to 50 meV left. The size correction (after Kumagai and Oba) uses a static permittivity of 14.6 to 17.9 by axis.", "Only the nearest neighbours are listed, so longer bonds may be left out."], "caution": "Some of these results are doubtful; see the notes after them.", "values": {"host_band_gap_eV": 1.02, "stable_charges": null, "transition_levels": [{"charges": "+1/-1", "above_valence_band_eV": null, "below_conduction_band_eV": null}]}, "structure": {"cell": {"a": 4.105, "c": 17.855}, "sites": [["Sr", "2a", 0, 0, 0], ["In", "4f", "1/3", "2/3", 0.1722], ["P", "4f", "1/3", "2/3", 0.6087]], "relaxed_in": "r²SCAN+rVV10", "starting_structure": "a measured one from the Crystallography Open Database"}, "ground_state": {"method": "r²SCAN+rVV10", "program": "our DFT code", "energy_above_hull_meV_per_atom": 0, "magnetic_order": "none"}, "notes_on_the_results": {"notes": ["VASP then ran HSE06 on four of the defect's structures and on the perfect cell, with the atoms held. Those are the states that were stable in r²SCAN or might become so, and the hybrid hasn't tested any other charge. The valence-band top is the perfect cell's highest level, moved by r²SCAN's step from its k-point to the true top, and the gap of 1.0 eV is HSE06's by our DFT code.", "As the Fermi level rises through the gap, the defect's charge seems to go from +1 to −1. (+1/−1) isn't settled: at a charge of 0, the search for a trapped hole found only one that has at most a quarter of its orbital on any one atom, and whose depth this method can't give. Whatever that state's energy, the charges +1 and −1 cross 0.24 eV above the valence-band top and 0.78 eV below the conduction-band bottom, so the acceptor level is at least that deep. The charge of +1 may not be stable at all, since the state at a charge of 0 may lie lower.", "Counting from the valence-band top, the study from r²SCAN+rVV10's energies, in the same gap, has (+1/−1) unsettled at 0.21 eV; (−1/−3) at 0.95 eV. Not all of that study's levels are settled.", "At a charge of +1, it has 3 In at 2.45 to 2.52 Å and 3 Sr at 2.86 Å, where P had 3 In at 2.63 Å and 3 Sr at 3.06 Å. At a charge of −1, it has 1 In at 2.23 Å and 3 Sr at 2.39 to 2.82 Å, where P had 3 In at 2.63 Å and 3 Sr at 3.06 Å (of which 2 In are now 3.10 Å away), and lies 1.0 Å off the site.", "The remaining notes are on the crystal's structure and ground state.", "Learned potentials relaxed some other structures of this formula and put them higher, and DFT didn't calculate them, so one may still be lower.", "At its size, the gap in r²SCAN+rVV10 is typically 20 to 40% too narrow, by our tests, and can be under half the real one."]}, "run_times": {"this_property": ["Our DFT code, r²SCAN single point, 2 runs (10 atoms): 7 s (72 k-points) and 9 s (243 k-points) on 4 vCPUs (AMD EPYC).", "Our DFT code, r²SCAN single point with band energies, 3 runs (10 atoms): from 9 s (128 k-points, bands at 13 k-points) to 19 s (128 k-points, bands at 66 k-points) on 4 vCPUs (AMD EPYC), summing to 38 s.", "Our DFT code, HSE06 single point with band energies (10 atoms, 98 k-points, bands at 1 k-point): 42 s on 16 vCPUs (AMD EPYC).", "Our DFT code, r²SCAN DFPT Γ-point phonons, permittivity and Born charges with their ground state (10 atoms, 128 k-points, further k-points of its own for the field's response): 60 s on 16 vCPUs (AMD EPYC).", "pydefect, finite-size charge corrections, 40 runs: 2 to 4 s each on 4 vCPUs, summing to 92 s.", "Its runs, timed or not, include those on the perfect crystal, and the semilocal search for the defect's structures."]}}